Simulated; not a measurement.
{"formula": "Ag2Cu2F5", "space_group": "Imma", "property": "orbital make-up of the electronic states", "method": {"name": "r²SCAN+U (U = 3 eV on Cu), with Löwdin's projections of the states", "program": "our DFT code", "known_error": "In our tests on eleven compounds of Cr to Ni, VASP's U, which acts on other orbitals than our DFT code's, gave the d states 1 to 9 points more of the valence edge, in one made the lowest empty state another band's, and moved the d states' centre up by up to 0.4 eV and the anion's p down by up to 0.6 in the five where those were compared, while another choice of orbitals often changes a share by 10 to 60% of itself."}, "notes": ["Our DFT code projects the states on free atoms' orbitals, made orthogonal by Löwdin's method, and our own script averages over energy, so counts and shares are approximate.", "A shell's centre is the mean energy of the middle 80% of its filled states, over all its element's atoms, and its marks are the means around their 10% and 90% points. Its count includes its share of the bonds, so a formally empty shell has one too.", "What a shell has below the lowest energy that is counted, as in the 2s bands of N, O and F, is left out, so its count can be short.", "Energies are from the valence-band top, and states are counted down to −12 eV. A shell may have gaps between its marks, so its centre is a mean and needn't be a level. Weight in a distant band can pull a mark far out, and the centre too.", "The U lowers the filled states of the shell that it acts on and raises the empty ones, so these figures depend on its size.", "The shares of the highest filled and the lowest empty state are means over any states that are degenerate with them. Those within 0.3 eV can differ, since a flatter band nearby can outweigh that state.", "The rest of the states lies in shells that aren't named, such as most elements' outer s, or in no orbital, as between the atoms. Most metals' empty p shells aren't projected on, so their neighbours' counts and shares take in part of that weight.", "The remaining notes are on the crystal's structure and ground state.", "In our tests on five chlorides and bromides, the gap in r²SCAN with a U was up to 1.5 eV too narrow. We have tested no fluoride, whose gap may be several eV too narrow.", "r²SCAN+U can choose the wrong magnetic order, or give one to a crystal that really has none.", "Where Cu is beyond divalent, the gap and the moments can be false: r²SCAN with a U gave both to LaCuO₃, whose films are paramagnetic metals (Wang et al., arXiv:2504.07369, 2025)."], "caution": "The crystal's structure or ground state is in some doubt; see the notes after the results.", "structure": {"cell": {"a": 5.339, "b": 16.091, "c": 5.344}, "sites": [["Ag", "8h", 0, 0.1493, 0.4664], ["Cu", "4a", 0, 0, 0], ["Cu", "4e", 0, 0.25, 0.899], ["F", "4c", 0.25, 0.25, 0.25], ["F", "8g", 0.25, 0.0282, 0.25], ["F", "8h", 0, 0.1311, 0.9046]], "relaxed_in": "r²SCAN+U (U = 3 eV on Cu)", "starting_structure": "a calculated one from the Alexandria database"}, "values": {"filled_shells": {"Ag 4d": {"electrons_per_atom": 9.9, "centre_eV": -2.05, "lower_mark_eV": -3.9, "upper_mark_eV": -1.3}, "Cu 3d": {"electrons_per_atom": 9.4, "centre_eV": -3.3, "lower_mark_eV": -6.7, "upper_mark_eV": -1.1}, "F 2p": {"electrons_per_atom": 5.7, "centre_eV": -5.06, "lower_mark_eV": -6.9, "upper_mark_eV": -2.4}}, "shares_within_0.3_eV_of_the_valence_band_top_percent": {"Cu 3d": 71, "F 2p": 20, "Ag 4d": 4, "the rest": 5}, "shares_within_0.3_eV_of_the_conduction_band_bottom_percent": {"Cu 3d": 78, "F 2p": 15, "the rest": 6}, "shares_of_the_highest_filled_state_percent": {"Cu 3d": 71, "F 2p": 23, "Ag 4d": 3, "the rest": 3}, "shares_of_the_lowest_empty_state_percent": {"Cu 3d": 80, "F 2p": 13, "the rest": 7}}, "ground_state": {"method": "r²SCAN+U", "program": "our DFT code", "energy_above_hull_meV_per_atom": 122, "magnetic_order": "antiferromagnetic"}, "notes_on_the_results": {"notes": ["The remaining notes are on the crystal's structure and ground state.", "The crystal's relaxation began in space group Cm with 18 atoms in the primitive cell, and ended within 0.03 Å of the higher symmetry of space group Imma.", "The electrons with a U may settle in several states, and this is the lowest that a search found in this cell."]}, "run_times": {"this_property": ["Our DFT code, r²SCAN+U single point with density of states (18 atoms, 6×6×6 k-mesh, 11×11×11 k-mesh for the density of states, spin-polarised): 13 min on 16 vCPUs (Intel Xeon)."]}}